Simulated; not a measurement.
{"formula": "ScPd3", "space_group": "Pm-3m", "property": "vacancy", "of": {"defect": "Pd vacancy", "charge": 0}, "method": {"name": "r²SCAN supercell, relaxed in a fixed cell", "program": "dft", "known_error": "In 25 pure metals the vacancy's energy was 0.3 eV from the measured one on average and up to 1.1 eV off; no alloy or metallic compound was checked, and of magnetic compounds only two oxides, whose O vacancies were 0.3 and 0.9 eV too high."}, "notes": ["It is in a supercell of 48 atoms that repeats every 9.7 Å.", "In the compound the chemical potential of Pd is at most its element's, and wherever it is lower, the vacancy costs less by as much."], "structure": {"cell": {"a": 3.974}, "sites": [["Sc", "1a", 0, 0, 0], ["Pd", "3c", 0, 0.5, 0.5]], "relaxed_in": "r²SCAN", "starting_structure": "a measured one from the Crystallography Open Database"}, "values": {"formation_energy_with_its_atom_put_in_its_element_eV": 1.78, "the_same_with_no_atom_moved_eV": 1.83, "element_as": "fcc Pd (space group Fm-3m, ferromagnetic in r²SCAN, unlike the real metal; the moments lower that metal by about 10 meV per Pd atom)", "change_of_net_moment_muB": 0.0}, "ground_state": {"method": "r²SCAN", "program": "dft", "energy_above_hull_meV_per_atom": 0, "magnetic_order": "none"}, "notes_on_the_results": {"notes": ["Relaxing moves the nearest atoms: 4 Sc by 0.04 Å inwards; 8 Pd by 0.03 Å inwards.", "A learned potential (PET-OMat) gave DFT its first guess, and found no other low minimum by pushing the atoms around this vacancy."]}, "run_times": {"this_property": ["The learned potential PET-OMat, relaxations of a supercell with a vacancy (47 atoms, 1 defect position): 25 s on 16 vCPUs (AMD EPYC).", "r²SCAN relaxation in a fixed cell, 2 runs (3×3×3 k-mesh): 35 s (48 atoms, 3 steps) and 40 s (47 atoms, 4 steps) on 16 vCPUs (AMD EPYC).", "r²SCAN single point, 4 runs (47 atoms): from 31 s (3×3×3 k-mesh) to 2.6 min (192 k-points) on 16 vCPUs (AMD EPYC), summing to 5.2 min.", "r²SCAN single point, 2 runs (4 atoms): 10 s (324 k-points) and 31 s (2,304 k-points) on 4 vCPUs (AMD EPYC).", "Together these used 1.9 vCPU-hours.", "Its runs, timed or not, include those on the perfect crystal, but not any shared ones behind its element's energy."]}}